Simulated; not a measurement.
{"formula": "Cs2W(O2)4", "space_group": "P2_1/c", "property": "band gap", "method": {"name": "HSE06, without phonons or spin–orbit coupling, but for the values that name the coupling", "program": "dft"}, "notes": ["The change that spin–orbit coupling makes to the gap is from HSE06 made self-consistent with it.", "Coordinates of k are in the reciprocal axes of the conventional cell."], "structure": {"cell": {"a": 7.147, "b": 8.995, "c": 13.963, "beta": 116.85}, "sites": [["Cs", "4e", 0.0132, 0.0218, 0.2682], ["Cs", "4e", 0.3444, 0.1892, 0.0912], ["W", "4e", 0.3169, 0.7192, 0.0848], ["O", "4e", 0.0867, 0.7023, 0.6116], ["O", "4e", 0.1435, 0.7365, 0.929], ["O", "4e", 0.2067, 0.5182, 0.077], ["O", "4e", 0.2699, 0.6276, 0.4748], ["O", "4e", 0.293, 0.635, 0.6826], ["O", "4e", 0.3619, 0.5572, 0.1877], ["O", "4e", 0.381, 0.2372, 0.847], ["O", "4e", 0.4398, 0.1462, 0.431]], "relaxed_in": "r²SCAN", "starting_structure": "a calculated one from the Materials Cloud three-dimensional crystals database, as copied in the data set Massive Atomic Diversity"}, "values": {"band_gap_eV": 4.21, "gap_type": "indirect", "valence_top_at": "Γ", "conduction_bottom_at": "zone-boundary point k = (0.5, 0, 0)", "least_direct_gap_eV": 4.25, "least_direct_gap_at": "zone-boundary point k = (0.5, 0, 0)", "band_gap_with_spin_orbit_eV": 4.2, "least_direct_gap_with_spin_orbit_eV": 4.24}, "ground_state": {"method": "r²SCAN", "program": "dft", "energy_above_hull_meV_per_atom": 268, "band_gap_eV": 2.89, "band_gap_with_spin_orbit_eV": 2.88, "magnetic_order": "none"}, "notes_on_the_results": {"on_the_method": {"known_error": "In our tests on 35 oxides of early transition metals to which it gave over 4 eV, HSE06's gap was always wider than the measured one, mostly an edge of absorption, by 1.0 eV on average."}}, "run_times": {"this_property": ["HSE06 single point with band energies, 2 runs (44 atoms): 25 s (6 k-points, bands at 1 k-point) and 49 s (12 k-points, bands at 7 k-points) on 32 vCPUs (Intel Xeon).", "HSE06+SOC single point with band energies (44 atoms, 6 k-points, bands at 1 k-point): 3.2 min on 32 vCPUs (Intel Xeon).", "Together these used 2.4 vCPU-hours."]}}